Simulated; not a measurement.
{"formula": "C18H20MnN4O8", "space_group": "P-1", "property": "magnetocrystalline anisotropy and orbital moments", "method": {"name": "r²SCAN with spin–orbit coupling, in the projected form, by second variation", "program": "dft", "known_error": "On insulators with first-row d³ or high-spin d⁵ ions in our tests, it missed the measured anisotropy by up to 0.35 meV per magnetic atom. On eight of those in the DFT code, second variation missed by up to 0.13 meV, which was half of that crystal's measured value, and gave the wrong sign for one with a tiny anisotropy. r²SCAN has no unique form for spins that can tilt. On 60 random magnets with small cells, in the DFT code but with older PAW data and coarser k-meshes, the spin–orbit part in its multicollinear form, which we trust less, differed from the projected form's by a median of 21%, and had the other sign for 6. In the projected form, second variation came within 10% of self-consistent runs for 56 of the 58 of those that had both."}, "notes": ["These values belong to the calculated collinear order, which may well not be the real one, and another order would have others.", "The anisotropy is for 0 K, and includes the dipolar energy.", "The remaining notes are on the crystal's structure and ground state.", "Without a U, the gap in r²SCAN+rVV10 of a compound with moments on an open d shell can be several times too narrow.", "r²SCAN+rVV10 can choose the wrong magnetic order, or give one to a crystal that really has none."], "caution": "Some of these results are doubtful; see the notes after them.", "values": {"anisotropy_constant_MJ_per_m3": 0.011, "anisotropy_energy_meV_per_magnetic_atom": 0.031, "easy_axis": "[1 0.16 0.05]", "hard_axis": "[−0.27 1 −0.71]", "direction_is_clear_of_the_known_error": false, "spin_magnetisation_T": 0.13}, "structure": {"cell": {"a": 5.222, "b": 9.667, "c": 10.227, "alpha": 68.86, "beta": 75.5, "gamma": 80.28}, "sites": [["N", "2i", 0.2558, 0.7899, 0.0501], ["N", "2i", 0.2693, 0.688, 0.6907], ["H", "2i", 0.0507, 0.2663, 0.1595], ["H", "2i", 0.0948, 0.4008, 0.2322], ["H", "2i", 0.1928, 0.4109, 0.913], ["H", "2i", 0.1662, 0.5816, 0.5708], ["H", "2i", 0.2492, 0.0282, 0.1772], ["H", "2i", 0.2422, 0.0899, 0.4009], ["H", "2i", 0.2808, 0.5464, 0.9695], ["H", "2i", 0.439, 0.1237, 0.0326], ["H", "2i", 0.3859, 0.797, 0.8039], ["H", "2i", 0.5141, 0.6932, 0.3554], ["Mn", "1a", 0, 0, 0], ["C", "2i", 0.0423, 0.637, 0.8096], ["C", "2i", 0.1208, 0.5134, 0.9382], ["C", "2i", 0.1489, 0.1052, 0.67], ["C", "2i", 0.232, 0.6924, 0.1635], ["C", "2i", 0.3046, 0.6535, 0.5706], ["C", "2i", 0.3381, 0.19, 0.5385], ["C", "2i", 0.3682, 0.1631, 0.41], ["C", "2i", 0.4308, 0.7761, 0.7028], ["C", "2i", 0.499, 0.7146, 0.4538], ["O", "2i", 0.0541, 0.9326, 0.3469], ["O", "2i", 0.2242, 0.0757, 0.7864], ["O", "2i", 0.2073, 0.5936, 0.2771], ["O", "2i", 0.2569, 0.0953, 0.078]], "relaxed_in": "r²SCAN+rVV10", "starting_structure": "a measured one from the Crystallography Open Database"}, "ground_state": {"method": "r²SCAN+rVV10", "program": "dft", "energy_above_hull_meV_per_atom": 185, "magnetic_order": "ferromagnetic", "kind_of_order_is_decided_in_this_method": false}, "notes_on_the_results": {"notes": ["Spin–orbit coupling is added to the collinear state by second variation. In r²SCAN the spin moments within atomic spheres are Mn 4.16 μB. Without spin–orbit coupling, and on a rough k-mesh, the gap is about 0.7 eV.", "The easiest direction comes out as [1 0.16 0.05]. Spins along [1 −0.40 −0.81] cost 0.0309 meV per magnetic atom more, and along [−0.27 1 −0.71], the hardest, 0.0514. The barrier between the first two is K = 0.0107 MJ/m³. K is less than semilocal functionals usually miss by in an insulator, so which direction is easier isn't settled.", "In meV per magnetic atom, the energy along [1 −0.40 −0.81] less that along [1 0.16 0.05] is made of +0.0113 from spin–orbit coupling in second variation and +0.0196 from the dipolar fields between the atoms (without a sample's shape). Half the change in each element's spin–orbit energy is N +0.0007, H +0.0000, Mn +0.0195, C −0.0010, O −0.0079. That splits what two elements cause together equally between them, and would add up to the first part if second order were exact.", "Orbital moments projected on orthogonalised (Löwdin) atomic orbitals are all under 0.002 μB.", "The anisotropy field 2|K|/M would be 0.214 T and the hardness 0.92, but no field, magnetic hardness or energy product is given as a value, since K's sign isn't settled.", "The dipolar part is summed over the spin density of the run without spin–orbit coupling. It leaves out each atom's field on itself, taking an atom to be all the points that lie nearest to it. With touching spheres as the atoms, it would be +0.0212 meV per magnetic atom, in place of +0.0196.", "In its projected form, r²SCAN sees the spin density only along the direction that is being tested, so a tilt of the spins away from that direction has no exchange field.", "The finest k-mesh has 360 points, with a smearing of 0.05 eV. The directions are compared by their free energies at that smearing. The PAW data and the cutoff, of 594 eV, are the defaults of the DFT code.", "The remaining notes are on the crystal's structure and ground state.", "Its volume ends 7% smaller than in the measured structure from which it began. The calculation leaves out thermal and zero-point expansion.", "The magnetic order is undecided, since the lowest states are too close to rank with confidence."]}, "run_times": {"this_property": ["r²SCAN single point (51 atoms, 45 k-points, spin-polarised): 31 s on 8 vCPUs (Intel Xeon).", "NumPy and SciPy, dipolar sum over the spin density: 42 s on 8 vCPUs (Intel Xeon).", "r²SCAN single point with force-theorem magnetic anisotropy, continued from the converged state (51 atoms, 45 k-points, 360-point k-mesh for the non-self-consistent bands, spin-polarised): 5.7 min on 8 vCPUs (Intel Xeon).", "Together these used 55 vCPU-minutes."]}}